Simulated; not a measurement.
{"series": "A free film of ZrO2 with faces that come from the fluorite cube's {111}, 5 layers of cations thick, at its crystal's own lattice, with 4 × (H2O taken up) on each face of the cell", "what_changes": "the phase and its face", "about": "These values are gathered from the members' own records, and the series may have further members that aren't given here. A pair of members is compared in the methods that have both. The methods disagree on it if two put it in opposite orders, each by more than any stated margin, and it's otherwise too close to tell if one is within that margin. Signs are counted likewise. A percentage is null where the mean size is within the margin. Agreement between methods doesn't show that they're right.", "quantities": [{"quantity": "the mean surface energy of its two faces, against free H2O at 0 K, in J/m²", "methods_and_checks": ["Single points, in VASP unless another code is named, on r²SCAN+rVV10 structures that the learned potential PET-MAD searched, at 0 K with static nuclei. One-shot HSE06 is HSE06's energy and levels on r²SCAN+rVV10's orbitals, without self-consistency. r²SCAN+rVV10's adsorption energies of water, with no vibrations, against 10 heats measured on oxides' powders: 39% off on average (our mark is 25%), and 10 are too large in size; the changes between them are 59% off (mark 50%), and 26 of 33 go the right way. This missed our marks. r²SCAN+rVV10's adsorption energies of water and ammonia, with no vibrations, against 6 from thermal desorption off single faces of TiO2 and MgO: 24% off on average (our mark is 25%), and 5 are too large in size; the changes between them are 40% off (mark 50%), and 6 of 6 go the right way. This met our marks. r²SCAN+rVV10's surface energies with water, against 7 measured on powders: 62% off on average (our mark is 25%), and 0 are too large in size; the changes between them are 92% off (mark 50%), and 13 of 17 go the right way. This missed our marks. A search with twice the effort, from another seed, found a lower form, by over 0.02 J/m², in 3 of 34 films with an ending or moved ions that keep their phase. The largest gain was 0.09 J/m², or 8% of their mean surface energy. The records give the forms so found, but a film with no such start may have missed as much."], "members": [{"member": "cubic (Fm-3m), (111)", "note": "It has left its phase, as it was cut, and its middle fits the tetragonal (P4₂/nmc) crystal."}, {"member": "cubic P-43m (the rhombohedral R3m phase before any strain), (111)", "note": "It has left its phase, as it was cut, and its middle fits the tetragonal (P4₂/nmc) crystal. Its cut leaves two unlike faces."}, {"member": "monoclinic (P2₁/c), (-111)", "note": "Some of its molecules are on no cation, and its levels depend on how those are turned, so they aren't compared.", "r²SCAN+rVV10": -0.393, "r²SCAN": -0.417, "PBEsol": -0.496, "LDA": -0.803, "one-shot HSE06": -0.297}, {"member": "monoclinic (P2₁/c), (111)", "r²SCAN+rVV10": -0.164, "r²SCAN": -0.193, "PBEsol": -0.229, "LDA": -0.511, "one-shot HSE06": -0.07}, {"member": "non-polar orthorhombic (Pbcn), (111)", "note": "A film that we count as having left this phase is 0.17 J/m² lower in r²SCAN+rVV10. ZrO2's free Pbcn crystal isn't quite a minimum in r²SCAN+rVV10. Any faces with which it leaves its phase are passed over, so its faces needn't be those that it has at other thicknesses. The bare film that its change counts from is only metastable, 0.29 J/m² over one that has left the phase, in r²SCAN+rVV10. Some of its molecules are on no cation, and its levels depend on how those are turned, so they aren't compared.", "r²SCAN+rVV10": -0.301, "r²SCAN": -0.334, "PBEsol": -0.38, "LDA": -0.645, "one-shot HSE06": -0.241}, {"member": "polar orthorhombic (Pca2₁), (111)", "note": "Its faces have over 11 μC/cm² of uncancelled charge. Some of its molecules are on no cation, and its levels depend on how those are turned, so they aren't compared."}, {"member": "tetragonal (P4₂/nmc), (101)", "r²SCAN+rVV10": -0.293, "r²SCAN": -0.323, "PBEsol": -0.337, "LDA": -0.65, "one-shot HSE06": -0.175}], "agreement": {"margin": 0.02, "all methods": {"on_each_member's_sign": {"agree": 4, "disagree": 0}, "on_each_pair's_order": {"agree": 5, "disagree": 0, "too_close_to_tell": 1}}, "r²SCAN against r²SCAN+rVV10": {"on_each_member's_sign": {"agree": 4, "disagree": 0}, "on_each_pair's_order": {"agree": 5, "disagree": 0, "too_close_to_tell": 1}, "mean_difference": -0.029, "mean_absolute_difference_as_percent_of_the_mean_size": 10.1, "mean_absolute_difference_in_changes_between_members_as_percent_of_their_mean_size": 4.0}, "PBEsol against r²SCAN+rVV10": {"on_each_member's_sign": {"agree": 4, "disagree": 0}, "on_each_pair's_order": {"agree": 5, "disagree": 0, "too_close_to_tell": 1}, "mean_difference": -0.0728, "mean_absolute_difference_as_percent_of_the_mean_size": 25.3, "mean_absolute_difference_in_changes_between_members_as_percent_of_their_mean_size": 27.5}, "LDA against r²SCAN+rVV10": {"on_each_member's_sign": {"agree": 4, "disagree": 0}, "on_each_pair's_order": {"agree": 5, "disagree": 0, "too_close_to_tell": 1}, "mean_difference": -0.365, "mean_absolute_difference_as_percent_of_the_mean_size": 126.7, "mean_absolute_difference_in_changes_between_members_as_percent_of_their_mean_size": 29.9}, "one-shot HSE06 against r²SCAN+rVV10": {"on_each_member's_sign": {"agree": 4, "disagree": 0}, "on_each_pair's_order": {"agree": 5, "disagree": 0, "too_close_to_tell": 1}, "mean_difference": 0.092, "mean_absolute_difference_as_percent_of_the_mean_size": 32.0, "mean_absolute_difference_in_changes_between_members_as_percent_of_their_mean_size": 25.3}}}, {"quantity": "the film's energy over the compound's usual crystal, against free H2O at 0 K, in meV per cation", "methods_and_checks": ["Single points, in VASP unless another code is named, on r²SCAN+rVV10 structures that the learned potential PET-MAD searched, at 0 K with static nuclei. One-shot HSE06 is HSE06's energy and levels on r²SCAN+rVV10's orbitals, without self-consistency. r²SCAN+rVV10's adsorption energies of water, with no vibrations, against 10 heats measured on oxides' powders: 39% off on average (our mark is 25%), and 10 are too large in size; the changes between them are 59% off (mark 50%), and 26 of 33 go the right way. This missed our marks. r²SCAN+rVV10's adsorption energies of water and ammonia, with no vibrations, against 6 from thermal desorption off single faces of TiO2 and MgO: 24% off on average (our mark is 25%), and 5 are too large in size; the changes between them are 40% off (mark 50%), and 6 of 6 go the right way. This met our marks. r²SCAN+rVV10's surface energies with water, against 7 measured on powders: 62% off on average (our mark is 25%), and 0 are too large in size; the changes between them are 92% off (mark 50%), and 13 of 17 go the right way. This missed our marks. A search with twice the effort, from another seed, found a lower form, by over 0.02 J/m², in 3 of 34 films with an ending or moved ions that keep their phase. The largest gain was 0.09 J/m², or 8% of their mean surface energy. The records give the forms so found, but a film with no such start may have missed as much."], "members": [{"member": "cubic (Fm-3m), (111)", "note": "It has left its phase, as it was cut, and its middle fits the tetragonal (P4₂/nmc) crystal.", "r²SCAN+rVV10": -22.1, "r²SCAN": -11.6, "PBEsol": -18.2, "LDA": -130.8, "one-shot HSE06": 42.9}, {"member": "cubic P-43m (the rhombohedral R3m phase before any strain), (111)", "note": "It has left its phase, as it was cut, and its middle fits the tetragonal (P4₂/nmc) crystal. Its cut leaves two unlike faces.", "r²SCAN+rVV10": -24.7, "r²SCAN": -14.3, "PBEsol": -19.9, "LDA": -132.3, "one-shot HSE06": 42.9}, {"member": "monoclinic (P2₁/c), (-111)", "note": "Some of its molecules are on no cation, and its levels depend on how those are turned, so they aren't compared.", "r²SCAN+rVV10": -108.8, "r²SCAN": -115.6, "PBEsol": -137.5, "LDA": -222.3, "one-shot HSE06": -82.4}, {"member": "monoclinic (P2₁/c), (111)", "r²SCAN+rVV10": -50.5, "r²SCAN": -59.6, "PBEsol": -70.7, "LDA": -157.5, "one-shot HSE06": -21.7}, {"member": "non-polar orthorhombic (Pbcn), (111)", "note": "A film that we count as having left this phase is 0.17 J/m² lower in r²SCAN+rVV10. ZrO2's free Pbcn crystal isn't quite a minimum in r²SCAN+rVV10. Any faces with which it leaves its phase are passed over, so its faces needn't be those that it has at other thicknesses. The bare film that its change counts from is only metastable, 0.29 J/m² over one that has left the phase, in r²SCAN+rVV10. Some of its molecules are on no cation, and its levels depend on how those are turned, so they aren't compared.", "r²SCAN+rVV10": 52.0, "r²SCAN": 25.4, "PBEsol": 45.1, "LDA": 4.1, "one-shot HSE06": 36.1}, {"member": "polar orthorhombic (Pca2₁), (111)", "note": "Its faces have over 11 μC/cm² of uncancelled charge. Some of its molecules are on no cation, and its levels depend on how those are turned, so they aren't compared.", "r²SCAN+rVV10": -18.0, "r²SCAN": -14.5, "PBEsol": -29.2, "LDA": -129.2, "one-shot HSE06": 31.3}, {"member": "tetragonal (P4₂/nmc), (101)", "r²SCAN+rVV10": -22.4, "r²SCAN": -11.8, "PBEsol": -17.1, "LDA": -129.9, "one-shot HSE06": 46.9}], "agreement": {"margin": 3.0, "all methods": {"on_each_member's_sign": {"agree": 3, "disagree": 4}, "on_each_pair's_order": {"agree": 12, "disagree": 6, "too_close_to_tell": 3}}, "r²SCAN against r²SCAN+rVV10": {"on_each_member's_sign": {"agree": 7, "disagree": 0}, "on_each_pair's_order": {"agree": 15, "disagree": 0, "too_close_to_tell": 6}, "mean_difference": -1.07, "mean_absolute_difference_as_percent_of_the_mean_size": 26.0, "mean_absolute_difference_in_changes_between_members_as_percent_of_their_mean_size": 30.5}, "PBEsol against r²SCAN+rVV10": {"on_each_member's_sign": {"agree": 7, "disagree": 0}, "on_each_pair's_order": {"agree": 15, "disagree": 3, "too_close_to_tell": 3}, "mean_difference": -7.57, "mean_absolute_difference_as_percent_of_the_mean_size": 27.1, "mean_absolute_difference_in_changes_between_members_as_percent_of_their_mean_size": 30.4}, "LDA against r²SCAN+rVV10": {"on_each_member's_sign": {"agree": 7, "disagree": 0}, "on_each_pair's_order": {"agree": 16, "disagree": 0, "too_close_to_tell": 5}, "mean_difference": -100.0, "mean_absolute_difference_as_percent_of_the_mean_size": 235.6, "mean_absolute_difference_in_changes_between_members_as_percent_of_their_mean_size": 37.5}, "one-shot HSE06 against r²SCAN+rVV10": {"on_each_member's_sign": {"agree": 3, "disagree": 4}, "on_each_pair's_order": {"agree": 12, "disagree": 6, "too_close_to_tell": 3}, "mean_difference": 41.5, "mean_absolute_difference_as_percent_of_the_mean_size": 108.0, "mean_absolute_difference_in_changes_between_members_as_percent_of_their_mean_size": 68.0}}}, {"quantity": "the film's gap, in eV", "methods_and_checks": ["Single points, in VASP unless another code is named, on r²SCAN+rVV10 structures that the learned potential PET-MAD searched, at 0 K with static nuclei. One-shot HSE06 is HSE06's energy and levels on r²SCAN+rVV10's orbitals, without self-consistency. The crystals' ionisation energies in HSE06, one-shot or self-consistent, against 9 from photoemission on oxides and GaN: 7% off on average (our mark is 10%), and 3 are too large in size; the changes between them are 71% off (mark 50%), and 24 of 27 go the right way. This missed our marks. A search with twice the effort, from another seed, found a lower form, by over 0.02 J/m², in 3 of 34 films with an ending or moved ions that keep their phase. The largest gain was 0.09 J/m², or 8% of their mean surface energy. The records give the forms so found, but a film with no such start may have missed as much. With hydrogen on the faces, the levels depend on which of several nearly tied arrangements is lowest. In 33 of our first 94 watered films with several forms, those within 0.1 eV of each other differed by over 0.5 eV in the vacuum's step, and by up to 1.9 eV, or 30% of an ionisation energy. One-shot gaps are wider than self-consistent ones by 10% in TiO2, 32% in CeO2, and within 5% of them in our other compounds that had both."], "members": [{"member": "cubic (Fm-3m), (111)", "note": "It has left its phase, as it was cut, and its middle fits the tetragonal (P4₂/nmc) crystal.", "r²SCAN+rVV10": 4.76, "one-shot HSE06": 5.82}, {"member": "cubic P-43m (the rhombohedral R3m phase before any strain), (111)", "note": "It has left its phase, as it was cut, and its middle fits the tetragonal (P4₂/nmc) crystal. Its cut leaves two unlike faces.", "r²SCAN+rVV10": 4.74, "one-shot HSE06": 5.75}, {"member": "monoclinic (P2₁/c), (-111)", "note": "Some of its molecules are on no cation, and its levels depend on how those are turned, so they aren't compared."}, {"member": "monoclinic (P2₁/c), (111)", "r²SCAN+rVV10": 4.3, "one-shot HSE06": 5.48}, {"member": "non-polar orthorhombic (Pbcn), (111)", "note": "A film that we count as having left this phase is 0.17 J/m² lower in r²SCAN+rVV10. ZrO2's free Pbcn crystal isn't quite a minimum in r²SCAN+rVV10. Any faces with which it leaves its phase are passed over, so its faces needn't be those that it has at other thicknesses. The bare film that its change counts from is only metastable, 0.29 J/m² over one that has left the phase, in r²SCAN+rVV10. Some of its molecules are on no cation, and its levels depend on how those are turned, so they aren't compared."}, {"member": "polar orthorhombic (Pca2₁), (111)", "note": "Its faces have over 11 μC/cm² of uncancelled charge. Some of its molecules are on no cation, and its levels depend on how those are turned, so they aren't compared."}, {"member": "tetragonal (P4₂/nmc), (101)", "r²SCAN+rVV10": 4.77, "one-shot HSE06": 5.72}], "agreement": {"margin": 0.05, "one-shot HSE06 against r²SCAN+rVV10": {"on_each_member's_sign": {"agree": 4, "disagree": 0}, "on_each_pair's_order": {"agree": 3, "disagree": 0, "too_close_to_tell": 3}, "mean_difference": 1.05, "mean_absolute_difference_as_percent_of_the_mean_size": 22.6, "mean_absolute_difference_in_changes_between_members_as_percent_of_their_mean_size": 51.7}}}, {"quantity": "the crystal's ionisation energy through the film's faces, as their mean, in eV", "methods_and_checks": ["Single points, in VASP unless another code is named, on r²SCAN+rVV10 structures that the learned potential PET-MAD searched, at 0 K with static nuclei. One-shot HSE06 is HSE06's energy and levels on r²SCAN+rVV10's orbitals, without self-consistency. The crystals' ionisation energies in HSE06, one-shot or self-consistent, against 9 from photoemission on oxides and GaN: 7% off on average (our mark is 10%), and 3 are too large in size; the changes between them are 71% off (mark 50%), and 24 of 27 go the right way. This missed our marks. A search with twice the effort, from another seed, found a lower form, by over 0.02 J/m², in 3 of 34 films with an ending or moved ions that keep their phase. The largest gain was 0.09 J/m², or 8% of their mean surface energy. The records give the forms so found, but a film with no such start may have missed as much. With hydrogen on the faces, the levels depend on which of several nearly tied arrangements is lowest. In 33 of our first 94 watered films with several forms, those within 0.1 eV of each other differed by over 0.5 eV in the vacuum's step, and by up to 1.9 eV, or 30% of an ionisation energy. One-shot gaps are wider than self-consistent ones by 10% in TiO2, 32% in CeO2, and within 5% of them in our other compounds that had both."], "members": [{"member": "cubic (Fm-3m), (111)", "note": "It has left its phase, as it was cut, and its middle fits the tetragonal (P4₂/nmc) crystal."}, {"member": "cubic P-43m (the rhombohedral R3m phase before any strain), (111)", "note": "It has left its phase, as it was cut, and its middle fits the tetragonal (P4₂/nmc) crystal. Its cut leaves two unlike faces."}, {"member": "monoclinic (P2₁/c), (-111)", "note": "Some of its molecules are on no cation, and its levels depend on how those are turned, so they aren't compared."}, {"member": "monoclinic (P2₁/c), (111)", "r²SCAN+rVV10": 6.4, "one-shot HSE06": 7.13}, {"member": "non-polar orthorhombic (Pbcn), (111)", "note": "A film that we count as having left this phase is 0.17 J/m² lower in r²SCAN+rVV10. ZrO2's free Pbcn crystal isn't quite a minimum in r²SCAN+rVV10. Any faces with which it leaves its phase are passed over, so its faces needn't be those that it has at other thicknesses. The bare film that its change counts from is only metastable, 0.29 J/m² over one that has left the phase, in r²SCAN+rVV10. Some of its molecules are on no cation, and its levels depend on how those are turned, so they aren't compared."}, {"member": "polar orthorhombic (Pca2₁), (111)", "note": "Its faces have over 11 μC/cm² of uncancelled charge. Some of its molecules are on no cation, and its levels depend on how those are turned, so they aren't compared."}, {"member": "tetragonal (P4₂/nmc), (101)", "r²SCAN+rVV10": 5.87, "one-shot HSE06": 6.59}], "agreement": {"margin": 0.05, "one-shot HSE06 against r²SCAN+rVV10": {"on_each_member's_sign": {"agree": 2, "disagree": 0}, "on_each_pair's_order": {"agree": 1, "disagree": 0}, "mean_difference": 0.725, "mean_absolute_difference_as_percent_of_the_mean_size": 11.8, "mean_absolute_difference_in_changes_between_members_as_percent_of_their_mean_size": 1.9}}}, {"quantity": "the energy of the change from the bare film, against free H2O at 0 K, in eV for each (H2O taken up)", "methods_and_checks": ["Single points, in VASP unless another code is named, on r²SCAN+rVV10 structures that the learned potential PET-MAD searched, at 0 K with static nuclei. One-shot HSE06 is HSE06's energy and levels on r²SCAN+rVV10's orbitals, without self-consistency. r²SCAN+rVV10's adsorption energies of water, with no vibrations, against 10 heats measured on oxides' powders: 39% off on average (our mark is 25%), and 10 are too large in size; the changes between them are 59% off (mark 50%), and 26 of 33 go the right way. This missed our marks. r²SCAN+rVV10's adsorption energies of water and ammonia, with no vibrations, against 6 from thermal desorption off single faces of TiO2 and MgO: 24% off on average (our mark is 25%), and 5 are too large in size; the changes between them are 40% off (mark 50%), and 6 of 6 go the right way. This met our marks. r²SCAN+rVV10's surface energies with water, against 7 measured on powders: 62% off on average (our mark is 25%), and 0 are too large in size; the changes between them are 92% off (mark 50%), and 13 of 17 go the right way. This missed our marks. A search with twice the effort, from another seed, found a lower form, by over 0.02 J/m², in 3 of 34 films with an ending or moved ions that keep their phase. The largest gain was 0.09 J/m², or 8% of their mean surface energy. The records give the forms so found, but a film with no such start may have missed as much."], "members": [{"member": "cubic (Fm-3m), (111)", "note": "It has left its phase, as it was cut, and its middle fits the tetragonal (P4₂/nmc) crystal.", "r²SCAN+rVV10": -1.288, "r²SCAN": -1.172, "PBEsol": -1.115, "LDA": -1.445, "one-shot HSE06": -1.003}, {"member": "cubic P-43m (the rhombohedral R3m phase before any strain), (111)", "note": "It has left its phase, as it was cut, and its middle fits the tetragonal (P4₂/nmc) crystal. Its cut leaves two unlike faces.", "r²SCAN+rVV10": -1.263, "r²SCAN": -1.135, "PBEsol": -1.098, "LDA": -1.455, "one-shot HSE06": -0.974}, {"member": "monoclinic (P2₁/c), (-111)", "note": "Some of its molecules are on no cation, and its levels depend on how those are turned, so they aren't compared.", "r²SCAN+rVV10": -1.216, "r²SCAN": -1.078, "PBEsol": -1.093, "LDA": -1.452, "one-shot HSE06": -0.929}, {"member": "monoclinic (P2₁/c), (111)", "r²SCAN+rVV10": -1.332, "r²SCAN": -1.183, "PBEsol": -1.166, "LDA": -1.565, "one-shot HSE06": -1.012}, {"member": "non-polar orthorhombic (Pbcn), (111)", "note": "A film that we count as having left this phase is 0.17 J/m² lower in r²SCAN+rVV10. ZrO2's free Pbcn crystal isn't quite a minimum in r²SCAN+rVV10. Any faces with which it leaves its phase are passed over, so its faces needn't be those that it has at other thicknesses. The bare film that its change counts from is only metastable, 0.29 J/m² over one that has left the phase, in r²SCAN+rVV10. Some of its molecules are on no cation, and its levels depend on how those are turned, so they aren't compared.", "r²SCAN+rVV10": -1.38, "r²SCAN": -1.246, "PBEsol": -1.219, "LDA": -1.579, "one-shot HSE06": -1.098}, {"member": "polar orthorhombic (Pca2₁), (111)", "note": "Its faces have over 11 μC/cm² of uncancelled charge. Some of its molecules are on no cation, and its levels depend on how those are turned, so they aren't compared.", "r²SCAN+rVV10": -1.266, "r²SCAN": -1.124, "PBEsol": -1.126, "LDA": -1.519, "one-shot HSE06": -0.967}, {"member": "tetragonal (P4₂/nmc), (101)", "r²SCAN+rVV10": -1.245, "r²SCAN": -1.108, "PBEsol": -1.084, "LDA": -1.463, "one-shot HSE06": -0.947}], "agreement": {"margin": 0.03, "all methods": {"on_each_member's_sign": {"agree": 7, "disagree": 0}, "on_each_pair's_order": {"agree": 10, "disagree": 1, "too_close_to_tell": 10}}, "r²SCAN against r²SCAN+rVV10": {"on_each_member's_sign": {"agree": 7, "disagree": 0}, "on_each_pair's_order": {"agree": 14, "disagree": 0, "too_close_to_tell": 7}, "mean_difference": 0.135, "mean_absolute_difference_as_percent_of_the_mean_size": 10.5, "mean_absolute_difference_in_changes_between_members_as_percent_of_their_mean_size": 19.0}, "PBEsol against r²SCAN+rVV10": {"on_each_member's_sign": {"agree": 7, "disagree": 0}, "on_each_pair's_order": {"agree": 13, "disagree": 0, "too_close_to_tell": 8}, "mean_difference": 0.156, "mean_absolute_difference_as_percent_of_the_mean_size": 12.1, "mean_absolute_difference_in_changes_between_members_as_percent_of_their_mean_size": 29.8}, "LDA against r²SCAN+rVV10": {"on_each_member's_sign": {"agree": 7, "disagree": 0}, "on_each_pair's_order": {"agree": 11, "disagree": 0, "too_close_to_tell": 10}, "mean_difference": -0.213, "mean_absolute_difference_as_percent_of_the_mean_size": 16.6, "mean_absolute_difference_in_changes_between_members_as_percent_of_their_mean_size": 59.3}, "one-shot HSE06 against r²SCAN+rVV10": {"on_each_member's_sign": {"agree": 7, "disagree": 0}, "on_each_pair's_order": {"agree": 14, "disagree": 0, "too_close_to_tell": 7}, "mean_difference": 0.294, "mean_absolute_difference_as_percent_of_the_mean_size": 22.9, "mean_absolute_difference_in_changes_between_members_as_percent_of_their_mean_size": 22.1}}}, {"quantity": "the mean surface stress, in N/m", "methods_and_checks": ["Single points, in VASP unless another code is named, on r²SCAN+rVV10 structures that the learned potential PET-MAD searched, at 0 K with static nuclei. One-shot HSE06 is HSE06's energy and levels on r²SCAN+rVV10's orbitals, without self-consistency. It hasn't been checked against measurements. A search with twice the effort, from another seed, found a lower form, by over 0.02 J/m², in 3 of 34 films with an ending or moved ions that keep their phase. The largest gain was 0.09 J/m², or 8% of their mean surface energy. The records give the forms so found, but a film with no such start may have missed as much."], "members": [{"member": "cubic (Fm-3m), (111)", "note": "It has left its phase, as it was cut, and its middle fits the tetragonal (P4₂/nmc) crystal."}, {"member": "cubic P-43m (the rhombohedral R3m phase before any strain), (111)", "note": "It has left its phase, as it was cut, and its middle fits the tetragonal (P4₂/nmc) crystal. Its cut leaves two unlike faces."}, {"member": "monoclinic (P2₁/c), (-111)", "note": "Some of its molecules are on no cation, and its levels depend on how those are turned, so they aren't compared.", "r²SCAN+rVV10": 1.31}, {"member": "monoclinic (P2₁/c), (111)", "r²SCAN+rVV10": 0.32}, {"member": "non-polar orthorhombic (Pbcn), (111)", "note": "A film that we count as having left this phase is 0.17 J/m² lower in r²SCAN+rVV10. ZrO2's free Pbcn crystal isn't quite a minimum in r²SCAN+rVV10. Any faces with which it leaves its phase are passed over, so its faces needn't be those that it has at other thicknesses. The bare film that its change counts from is only metastable, 0.29 J/m² over one that has left the phase, in r²SCAN+rVV10. Some of its molecules are on no cation, and its levels depend on how those are turned, so they aren't compared.", "r²SCAN+rVV10": 0.4}, {"member": "polar orthorhombic (Pca2₁), (111)", "note": "Its faces have over 11 μC/cm² of uncancelled charge. Some of its molecules are on no cation, and its levels depend on how those are turned, so they aren't compared."}, {"member": "tetragonal (P4₂/nmc), (101)", "r²SCAN+rVV10": -0.21}]}]}